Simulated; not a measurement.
{"formula": "Mg2IrGa3", "space_group": "P6_3/mmc", "property": "electric field gradients and quadrupole couplings", "method": {"name": "r²SCAN", "program": "dft", "known_error": "These runs use's own PAW data, which differ from the ground state's."}, "notes": ["The gradients are for atoms at rest. Vzz is the tensor's principal value of largest size. A coupling is the size of eQVzz/h, for the isotope's tabulated quadrupole moment Q (Stone, IAEA, INDC(NDS)-0833, 2021).", "Spin–orbit coupling is left out, which can move the gradients at and beside Ir. In our tests it moved some heavy elements' by next to nothing, and Bi's in Bi₂Se₃ by over half."], "caution": "Some of these results are doubtful; see the notes after them.", "structure": {"cell": {"a": 5.157, "c": 8.516}, "sites": [["Mg", "4f", "1/3", "2/3", 0.0536], ["Ir", "2a", 0, 0, 0], ["Ga", "6h", 0.833, 0.666, 0.25]], "relaxed_in": "r²SCAN", "starting_structure": "a calculated one from the Alexandria database"}, "values": {"sites": {"Mg": {"Vzz_1e21_V_per_m2": 0.95, "asymmetry": 0.0, "isotope": "25Mg", "quadrupole_coupling_size_MHz": 4.57, "highest_NQR_line_MHz": 1.37}, "Ir": {"Vzz_1e21_V_per_m2": -11.4, "asymmetry": 0.0, "Vzz_axis": "along c", "isotope": "191Ir", "quadrupole_coupling_size_MHz": 225, "highest_NQR_line_MHz": 113}, "Ga": {"Vzz_1e21_V_per_m2": -7.79, "asymmetry": 0.69, "isotope": "69Ga", "quadrupole_coupling_size_MHz": 32.2, "highest_NQR_line_MHz": 17.3}}}, "ground_state": {"method": "r²SCAN", "program": "dft", "energy_above_hull_meV_per_atom": 13, "magnetic_order": "none"}, "notes_on_the_results": {"notes": ["By Löwdin's projections in the DFT code, Ir's d orbitals hold 8.31 electrons, and dxy + dx²−y² − (dxz + dyz)/2 − dz² is +0.19, with z along the axis of Vzz. These counts move charge from anions to cations, so they compare only between sites with like neighbours, and to about 0.03 electron. A positive imbalance makes Vzz more positive, but uneven p orbitals, which aren't counted, often outweigh it.", "The gradient at Ir is less sure than the known error says.", "At Mg and Ga, a coarser mesh of k-points may change the gradient by up to a quarter, or by 0.04 × 10²¹ V/m² where it is small."]}, "run_times": {"this_property": ["r²SCAN single point with electric field gradients (12 atoms, 1,176 k-points): 61 s on 4 vCPUs (Intel Xeon).", "r²SCAN single point with electric field gradients on a coarser k-mesh as a check (12 atoms, 600 k-points): 16 s on 4 vCPUs (Intel Xeon).", "r²SCAN single point (12 atoms, 600 k-points): 24 s on 4 vCPUs (AMD EPYC).", "Together these used 6.7 vCPU-minutes."]}}